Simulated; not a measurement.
{"formula": "Cu13Ge3WS16", "space_group": "P-43n", "property": "band gap", "method": {"name": "HSE06, without phonons or spin–orbit coupling", "program": "dft", "known_error": "In our tests HSE06 closed several narrow gaps, of up to 0.3 eV, and an optical one of 0.75 eV. A zero can also be false where the real crystal has a lower symmetry."}, "notes": ["The calculation keeps the crystal's symmetry, so it could miss a gap that needs orbitals or charges to order, or atoms to pair."], "structure": {"cell": {"a": 10.561}, "sites": [["Cu", "6c", 0.25, 0.5, 0], ["Cu", "8e", 0.2451, 0.2451, 0.2451], ["Cu", "12f", 0.2589, 0, 0], ["Ge", "6d", 0.25, 0, 0.5], ["W", "2a", 0, 0, 0], ["S", "8e", 0.3762, 0.3762, 0.3762], ["S", "24i", 0.1213, 0.3737, 0.6286]], "relaxed_in": "r²SCAN", "starting_structure": "a measured one from the Crystallography Open Database"}, "values": {"band_gap_eV": 0.0, "band_gap_with_spin_orbit_eV": null}, "ground_state": {"method": "r²SCAN", "program": "dft", "energy_above_hull_meV_per_atom": 3, "band_gap_eV": 0.0, "band_gap_with_spin_orbit_eV": 0.0, "magnetic_order": "none"}, "notes_on_the_results": {"notes": ["HSE06 with spin–orbit coupling wasn't run, since it would probably need more memory than a run is given here.", "The remaining notes are on the crystal's structure and ground state.", "The ground state's Fermi level lies less than 0.1 eV below a gap of about 1.0 eV, with 2 holes between them for every 66 atoms."]}, "run_times": {"this_property": ["HSE06 single point with band energies (66 atoms, 4 k-points, bands at 3 k-points): 93 s on 32 vCPUs (AMD EPYC).", "HSE06 single point (66 atoms, 4 k-points): 25 s on 32 vCPUs (AMD EPYC).", "Together these used 63 vCPU-minutes."]}}